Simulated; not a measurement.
{"formula": "BaSrMgSbAs", "space_group": "Cmc2_1", "property": "relaxed structure and formation energy", "method": {"name": "r²SCAN+rVV10", "program": "dft"}, "notes": ["A learned potential took the relaxation's first steps, and DFT finished it. No distortion of lower symmetry was looked for, except any that an order of spins or orbitals brings, so the crystal may be unstable against one.", "The values with spin–orbit coupling rest on a further run, with no atom moved. All the others leave it out.", "The hull is built from a list of measured and predicted phases of these elements, in the same method. Most of those were relaxed by a learned potential and then loosely by DFT, which in a few left the potential's cell as it was.", "Our list of phases has no other structure of this formula, so none was compared.", "The gap in r²SCAN+rVV10 is typically 20 to 30% too narrow, by our tests.", "With spin–orbit coupling a gap in r²SCAN+rVV10 is usually too narrow, so it needn't be nearer the real one than the gap without."], "structure": {"cell": {"a": 4.671, "b": 17.313, "c": 8.211}, "sites": [["Ba", "4a", 0, 0.039, 0], ["Sr", "4a", 0, 0.196, 0.322], ["Mg", "4a", 0, 0.4071, 0.1365], ["Sb", "4a", 0, 0.1774, 0.7143], ["As", "4a", 0, 0.4429, 0.8014]], "relaxed_in": "r²SCAN+rVV10", "before_relaxation": {"source": "a calculated one from the Open Quantum Materials Database", "space_group": "Cmc2_1", "cell": {"a": 4.709, "b": 17.517, "c": 8.284}, "sites": [["Ba", "4a", 0, 0.0376, 0], ["Sr", "4a", 0, 0.1966, 0.3267], ["Mg", "4a", 0, 0.4071, 0.1385], ["Sb", "4a", 0, 0.1771, 0.7182], ["As", "4a", 0, 0.4414, 0.802]]}}, "values": {"formation_energy_eV_per_atom": -1.154, "energy_above_hull_meV_per_atom": 80, "cohesive_energy_eV_per_atom": 3.52, "band_gap_eV": 1.38, "gap_is_direct": false, "least_direct_gap_eV": 1.66, "density_g_per_cm3": 4.46, "volume_Å3_per_atom": 33.2, "magnetic_order": "none", "formation_energy_with_spin_orbit_eV_per_atom": -1.155, "band_gap_with_spin_orbit_eV": 1.26, "least_direct_gap_with_spin_orbit_eV": 1.59, "dimensions_of_bonding": 3, "is_polar": true, "nearest_neighbours_Å": {"Mg–As": 2.82, "Mg–Sb": 2.83, "Sr–Sb": 3.24, "Ba–As": 3.3}, "neighbours": {"Ba": "4 As (2 at 3.30 and 2 at 3.42 Å), 1 Sb at 3.35 Å, 2 Mg at 3.45 Å and 1 Sr at 3.79 Å", "Sr": "3 Sb (1 at 3.24 and 2 at 3.32 Å), 2 As at 3.36 Å and 1 Ba at 3.79 Å", "Mg": "2 As at 2.82 and 2.93 Å and 2 Sb at 2.83 Å [MgAs₂Sb₂ tetrahedron, angles 105 to 111°]", "Sb": "2 Mg at 2.83 Å (111° apart), 3 Sr (1 at 3.24 and 2 at 3.32 Å) and 1 Ba at 3.35 Å", "As": "2 Mg at 2.82 and 2.93 Å (130° apart), 4 Ba (2 at 3.30 and 2 at 3.42 Å) and 2 Sr at 3.36 Å"}, "shortest_distances_of_other_pairs_Å": {"Sr–Mg": 3.91}, "lowest_mixture_of_other_formulas": [{"formula": "BaSrMgAs2", "space_group": "Cmc2_1", "share_of_atoms": 0.5, "formation_energy_eV_per_atom": -1.301, "structure_is_by_analogy": true}, {"formula": "BaSrMgSb2", "space_group": "Cmc2_1", "share_of_atoms": 0.5, "formation_energy_eV_per_atom": -1.168, "structure_is_from": "OQMD"}], "energy_above_that_mixture_meV_per_atom": 80}, "notes_on_the_results": {"notes": ["Through its 4 As, Ba shares edges with 4 Ba, and corners with 4 Ba (Ba–As–Ba 143°). That count leaves out Sr, Mg and Sb.", "The formation energy is relative to bcc Ba, fcc Sr (ferromagnetic in r²SCAN+rVV10, unlike the real metal; the moments lower that metal by about 8 meV per Sr atom), hcp Mg, rhombohedral Sb and grey As.", "No moments survive from a start with parallel spins.", "The band gap is indirect, from Γ to the zone-boundary point k = (0, 1, 0). The least direct gap lies at a point near k = (0, 0.63, 0). Here k is in the reciprocal axes of the conventional cell."], "on_the_method": {"known_error": "On compounds with a large volume per atom in our tests, it missed measured formation enthalpies by 0.06 eV per atom and volumes by 1.7% on average. Its competing phases and elements may have used any of our builds. Put on one zero, their energies agreed within 0.13 meV per atom in nine of ten, but about one magnetic run in fifty ended in another state."}}, "run_times": {"relaxation_and_ground_state": ["The learned potential PET-MAD, first guess at the structure, which DFT may not use (10 atoms): 22 s on 4 vCPUs (Intel Xeon).", "r²SCAN+rVV10 single point, 3 runs (10 atoms): from 19 s (24 k-points) to 45 s (144 k-points) on 4 vCPUs (Intel Xeon), summing to 93 s.", "r²SCAN+rVV10 relaxation (10 atoms, 36 k-points, 7 steps): 26 s on 4 vCPUs (Intel Xeon).", "r²SCAN+rVV10 single point with band energies (10 atoms, 36 k-points, bands at 47 k-points): 10 s on 16 vCPUs (Intel Xeon).", "r²SCAN+rVV10 single point with band energies (10 atoms, 36 k-points, bands at 16 k-points): 31 s on 4 vCPUs (Intel Xeon).", "r²SCAN+rVV10+SOC single point with band energies, 2 runs (10 atoms, 24 k-points): 18 s (with a search for the band edges over many further k-points) and 20 s (bands at 12 k-points) on 16 vCPUs (Intel Xeon).", "Together these used 24 vCPU-minutes."]}}